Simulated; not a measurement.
{"material": "amorphous SiO₂/largely crystalline HfO₂ with an oxide layer of 50% Bi and 50% Ge", "family": "dipole layers between amorphous silica and largely crystalline hafnia", "design": {"dopant": "Ge", "codopant": "Bi", "share": 50}, "added_cations_1e14_per_cm2": {"Bi": 3.63, "Ge": 3.63}, "method": "Learned potentials made this structure. NEP89 quenched the two films, and PET-MAD relaxed them, and then, with every mass set to 25 u, melted the middle of the stack at 5000 K, held it at 3200 K for 4.5 ps, cooled it to 1400 K in 9 ps and then to 100 K, and relaxed it. r²SCAN at 500 eV (PAW, Γ point, dipole correction) then relaxed it for up to 12 steps, towards 0.12 eV/Å. Atoms tagged 0 stayed where the potentials put them, and those tagged 2 moved as one body. The undoped stacks' and crystalline oxides' values were calculated beforehand in the DFT code, with the same PAW files. A threshold shift is the vacuum step of a blank, which is the same stack with a layer of HfO₂, less this stack's.", "check_against_measurements": "This method missed its check: for six elements, differences between mean shifts were 0.32 V off, where 0.25 was allowed and predicting no change gives 0.44. That supports a large change's direction, and not its size. The other quantities are unchecked. No measured shift was compared for Bi. No measured shift was compared for Ge.", "limits": "There is no silicon channel, gate metal or fixed charge, and the layer was put at the interface by hand. The potentials have no explicit long-range electrostatics. PET-MAD's energies favour large dipoles more than r²SCAN's do, so it probably exaggerates differences between layers. The slab's free faces can set its gap. The melt's height is fixed by an assumed volume for each oxide, which the added thickness mostly repeats.", "note": "This is one small glass. Its step scatters from glass to glass by 0.6 to 1.2 V, depending on the layer, so only the mean of many is a prediction. A state's shares are as the DFT code divides it among the atoms, and another division would give other shares.", "zero_of_the_shifts": "The blank only adds HfO₂ to HfO₂, which should shift nothing, yet its vacuum step lies 0.26 ± 0.05 V from that of the stack with no layer, for an unknown cause. So the zero of these shifts is unsure by about that much, and those from the blank were mostly more negative than the measured ones.", "threshold_shift_of_all_cells_V": {"mean": -0.493, "standard_error": 0.067, "cells": 128, "mean_from_the_stack_with_no_layer": -0.228}, "r2SCAN": {"vacuum_step_hafnia_less_silica_eV": -1.637, "slab_gap_eV": 3.244, "highest_filled_state_shares": {"Si": 0.04, "O": 0.77, "Hf": 0.0, "Bi": 0.18, "Ge": 0.0}, "lowest_empty_state_shares": {"Si": 0.02, "O": 0.42, "Hf": 0.01, "Bi": 0.53, "Ge": 0.01}, "threshold_shift_V": 0.157, "largest_force_left_eV_per_angstrom": 0.073, "dopants": {"Bi": {"effective_coordination_number": 3.48, "oxygen_bond_angstrom": 2.175, "share_of_its_oxygens_on_Si": 0.5, "share_of_its_oxygens_on_Hf": 0.38}, "Ge": {"effective_coordination_number": 4.1, "oxygen_bond_angstrom": 1.777, "share_of_its_oxygens_on_Si": 0.06, "share_of_its_oxygens_on_Hf": 0.75}}, "Si_O_Si_bridges": 44, "oxygens_on_one_Si": 8, "O_O_bonds": 0}, "structure_from_the_learned_potentials": {"cell_angstrom": [10.5, 10.5, 29.0], "elements": "Si O Si O O O O O O Si O O Si O O O Si O O O Si O O O Si O O O O O Si O Si Si Si Si Si Si O O O O O Si Si O O O Si O O Si O Si Si O O Si O Si O O O O Si O O O O O Si O O Hf O O O O O O O O Hf Hf O Hf O O Hf O O O O O O O O O Hf Hf Hf Hf Hf Hf Hf O Hf O O O O O Hf Hf Hf Hf O O O Hf O O O Hf O O O Hf O O O O O Hf Hf O O O O Hf O Hf O O Bi O O Ge O O O O Ge Ge O Bi O Bi Bi O O O O O O Ge", "tags": "0010100110000100011111110000010100001110001101101101011001100100011011102112212211121121212121122212121112211112112122112222112222121221121212211111111111111111111111", "positions_angstrom": [[4.132, 8.754, 5.747], [2.688, 8.373, 5.045], [8.309, 7.295, 11.34], [7.721, 10.191, 6.108], [7.263, 6.101, 11.774], [3.812, 10.216, 6.355], [1.936, 1.716, 5.865], [4.473, 2.416, 10.069], [3.366, 9.101, 12.41], [5.612, 3.394, 6.459], [0.353, 2.418, 7.955], [10.269, 0.332, 6.461], [8.254, 7.881, 8.282], [9.56, 2.76, 10.112], [8.756, 3.938, 7.717], [3.432, 5.638, 8.165], [9.342, 2.672, 8.548], [2.222, 1.424, 10.661], [2.566, 0.969, 13.233], [6.959, 3.027, 10.355], [3.958, 8.762, 10.923], [7.904, 7.481, 9.77], [8.557, 3.229, 12.435], [1.32, 6.173, 9.629], [0.407, 1.832, 6.417], [3.043, 1.366, 8.134], [9.001, 9.326, 8.265], [4.945, 4.82, 6.035], [0.233, 7.231, 5.366], [1.935, 6.443, 12.169], [9.237, 6.753, 5.805], [3.154, 7.968, 9.771], [8.638, 3.799, 6.09], [2.546, 6.866, 8.79], [3.883, 5.871, 6.61], [1.753, 7.31, 5.892], [0.739, 6.108, 11.139], [7.208, 2.44, 11.871], [4.199, 10.225, 10.168], [9.83, 2.774, 5.589], [2.514, 5.866, 5.715], [5.71, 3.415, 8.063], [0.193, 4.632, 11.52], [2.04, 2.051, 12.157], [7.04, 8.724, 5.889], [5.262, 5.012, 10.332], [0.412, 2.184, 12.33], [8.46, 1.379, 8.07], [5.582, 3.516, 9.679], [8.046, 8.536, 12.311], [4.424, 7.41, 6.635], [5.715, 4.12, 13.897], [5.634, 8.903, 5.085], [5.659, 6.07, 11.513], [9.928, 3.248, 11.595], [9.16, 6.843, 7.428], [8.917, 5.226, 5.377], [3.511, 1.17, 9.707], [9.901, 7.003, 11.322], [3.354, 1.25, 6.566], [6.888, 8.104, 7.41], [5.998, 3.031, 12.768], [7.098, 3.296, 5.793], [4.581, 2.198, 6.054], [8.854, 0.055, 7.22], [2.682, 3.51, 12.387], [2.516, 9.595, 14.994], [1.863, 7.658, 7.512], [5.068, 5.468, 12.994], [5.122, 7.608, 11.286], [2.215, 9.863, 13.374], [8.114, 7.74, 5.142], [9.144, 1.553, 23.901], [6.934, 1.525, 18.373], [8.175, 5.056, 20.365], [6.335, 1.551, 23.951], [9.145, 5.055, 23.898], [2.63, 1.659, 16.627], [1.405, 3.302, 22.139], [3.9, 8.552, 23.902], [2.784, 8.637, 20.229], [8.162, 3.343, 18.131], [1.638, 8.567, 18.597], [10.439, 10.3, 23.528], [4.362, 3.666, 14.672], [4.536, 3.288, 19.897], [3.895, 1.558, 23.897], [2.983, 3.341, 18.608], [7.772, 1.553, 22.428], [5.025, 5.149, 16.941], [3.936, 6.801, 21.942], [0.447, 3.318, 18.197], [9.151, 8.554, 23.901], [5.342, 2.686, 17.939], [0.618, 10.349, 18.302], [3.892, 5.056, 23.902], [6.334, 5.051, 23.952], [3.93, 3.309, 21.942], [3.908, 3.513, 16.631], [5.189, 6.802, 23.528], [8.633, 9.996, 16.033], [2.524, 5.053, 22.426], [9.382, 3.405, 19.748], [9.364, 6.674, 19.879], [4.439, 6.716, 19.945], [6.655, 3.302, 22.138], [10.442, 6.802, 23.523], [0.13, 5.108, 19.85], [3.168, 9.906, 17.905], [8.081, 1.514, 20.122], [0.073, 8.471, 19.93], [9.181, 3.301, 21.944], [1.694, 5.004, 18.463], [1.56, 1.673, 18.6], [7.772, 5.053, 22.427], [4.29, 10.319, 19.855], [9.184, 10.301, 21.944], [1.085, 5.053, 23.949], [7.988, 8.469, 20.287], [9.574, 10.303, 19.829], [1.085, 1.551, 23.955], [6.341, 8.554, 23.953], [6.658, 10.301, 22.136], [5.184, 3.303, 23.526], [5.828, 10.222, 18.434], [7.142, 8.81, 15.786], [6.66, 6.804, 22.141], [5.192, 10.301, 23.526], [1.408, 10.303, 22.139], [3.935, 10.299, 21.945], [8.983, 0.137, 14.261], [9.185, 6.804, 21.941], [8.26, 9.911, 18.298], [2.527, 8.554, 22.428], [2.521, 1.553, 22.428], [5.412, 1.513, 20.194], [5.924, 7.366, 18.229], [1.411, 6.804, 22.134], [2.8, 5.318, 20.218], [10.435, 3.301, 23.528], [4.947, 0.222, 15.646], [7.776, 8.553, 22.429], [1.092, 8.551, 23.951], [2.783, 1.316, 20.182], [8.601, 3.559, 15.962], [9.648, 5.495, 15.89], [3.329, 6.971, 18.148], [3.321, 0.088, 16.214], [5.422, 5.032, 19.976], [8.534, 6.932, 18.091], [0.726, 6.814, 17.922], [5.385, 8.591, 20.269], [9.732, 6.936, 16.816], [4.753, 6.83, 16.98], [2.33, 4.699, 16.53], [9.304, 10.283, 12.244], [4.516, 7.636, 15.487], [2.705, 5.159, 13.644], [5.65, 9.12, 14.425], [10.049, 8.533, 16.253], [7.812, 1.306, 16.571], [0.783, 9.415, 12.938], [6.924, 4.39, 14.903], [0.059, 1.612, 20.017], [7.328, 0.875, 11.971], [6.784, 8.785, 18.964]]}, "structure_after_r2SCAN": {"cell_angstrom": [10.5, 10.5, 29.0], "elements": "Si O Si O O O O O O Si O O Si O O O Si O O O Si O O O Si O O O O O Si O Si Si Si Si Si Si O O O O O Si Si O O O Si O O Si O Si Si O O Si O Si O O O O Si O O O O O Si O O Hf O O O O O O O O Hf Hf O Hf O O Hf O O O O O O O O O Hf Hf Hf Hf Hf Hf Hf O Hf O O O O O Hf Hf Hf Hf O O O Hf O O O Hf O O O Hf O O O O O Hf Hf O O O O Hf O Hf O O Bi O O Ge O O O O Ge Ge O Bi O Bi Bi O O O O O O Ge", "tags": "0010100110000100011111110000010100001110001101101101011001100100011011102112212211121121212121122212121112211112112122112222112222121221121212211111111111111111111111", "positions_angstrom": [[4.132, 8.754, 5.747], [2.688, 8.373, 5.045], [8.345, 7.308, 11.315], [7.721, 10.191, 6.108], [7.332, 6.099, 11.751], [3.812, 10.216, 6.355], [1.936, 1.716, 5.865], [4.526, 2.401, 10.076], [3.455, 9.114, 12.344], [5.612, 3.394, 6.459], [0.353, 2.418, 7.955], [10.269, 0.332, 6.461], [8.254, 7.881, 8.282], [9.604, 2.763, 10.104], [8.756, 3.938, 7.717], [3.432, 5.638, 8.165], [9.342, 2.672, 8.548], [2.263, 1.403, 10.635], [2.578, 0.958, 13.18], [7.041, 3.013, 10.254], [4.026, 8.761, 10.856], [7.886, 7.483, 9.762], [8.577, 3.184, 12.402], [1.332, 6.156, 9.62], [0.407, 1.832, 6.417], [3.043, 1.366, 8.134], [9.001, 9.326, 8.265], [4.945, 4.82, 6.035], [0.233, 7.231, 5.366], [1.933, 6.484, 12.148], [9.237, 6.753, 5.805], [3.179, 7.96, 9.756], [8.638, 3.799, 6.09], [2.546, 6.866, 8.79], [3.883, 5.871, 6.61], [1.753, 7.31, 5.892], [0.75, 6.124, 11.129], [7.279, 2.377, 11.748], [4.259, 10.219, 10.099], [9.83, 2.774, 5.589], [2.514, 5.866, 5.715], [5.71, 3.415, 8.063], [0.169, 4.668, 11.551], [2.065, 2.058, 12.113], [7.04, 8.724, 5.889], [5.347, 5.019, 10.26], [0.436, 2.171, 12.286], [8.46, 1.379, 8.07], [5.626, 3.504, 9.661], [8.106, 8.563, 12.274], [4.424, 7.41, 6.635], [5.768, 4.056, 13.697], [5.634, 8.903, 5.085], [5.737, 6.07, 11.441], [9.961, 3.256, 11.583], [9.16, 6.843, 7.428], [8.917, 5.226, 5.377], [3.554, 1.171, 9.686], [9.931, 7.046, 11.253], [3.354, 1.25, 6.566], [6.888, 8.104, 7.41], [6.028, 2.93, 12.601], [7.098, 3.296, 5.793], [4.581, 2.198, 6.054], [8.854, 0.055, 7.22], [2.661, 3.53, 12.324], [2.472, 9.565, 14.864], [1.863, 7.658, 7.512], [5.146, 5.423, 12.872], [5.195, 7.611, 11.224], [2.242, 9.843, 13.241], [8.114, 7.74, 5.142], [9.232, 1.597, 23.507], [7.047, 1.57, 17.999], [8.264, 5.094, 19.966], [6.424, 1.594, 23.557], [9.233, 5.099, 23.504], [2.738, 1.687, 16.327], [1.494, 3.346, 21.745], [3.989, 8.595, 23.508], [2.867, 8.675, 19.851], [8.263, 3.365, 17.747], [1.731, 8.604, 18.209], [10.528, 10.344, 23.133], [4.412, 3.556, 14.421], [4.648, 3.302, 19.543], [3.984, 1.602, 23.503], [3.058, 3.404, 18.295], [7.861, 1.596, 22.034], [5.042, 5.212, 16.586], [4.025, 6.845, 21.548], [0.528, 3.344, 17.816], [9.239, 8.597, 23.507], [5.441, 2.729, 17.609], [0.709, 10.403, 17.919], [3.981, 5.099, 23.508], [6.422, 5.095, 23.558], [4.018, 3.352, 21.548], [3.998, 3.522, 16.351], [5.278, 6.846, 23.134], [8.789, 10.037, 15.711], [2.612, 5.097, 22.032], [9.474, 3.446, 19.359], [9.434, 6.715, 19.476], [4.517, 6.756, 19.55], [6.744, 3.346, 21.744], [10.53, 6.846, 23.129], [0.206, 5.153, 19.45], [3.29, 9.961, 17.596], [8.19, 1.548, 19.738], [0.164, 8.503, 19.532], [9.27, 3.345, 21.55], [1.758, 5.048, 18.082], [1.655, 1.725, 18.253], [7.86, 5.096, 22.033], [4.395, 10.354, 19.479], [9.272, 10.344, 21.55], [1.174, 5.096, 23.555], [8.073, 8.499, 19.89], [9.687, 10.346, 19.449], [1.173, 1.595, 23.561], [6.43, 8.597, 23.559], [6.747, 10.345, 21.742], [5.273, 3.346, 23.131], [5.931, 10.269, 18.047], [7.287, 8.895, 15.408], [6.748, 6.847, 21.747], [5.28, 10.344, 23.132], [1.497, 10.346, 21.745], [4.023, 10.343, 21.551], [9.213, 0.269, 13.992], [9.273, 6.847, 21.547], [8.366, 9.955, 17.929], [2.616, 8.597, 22.034], [2.61, 1.596, 22.034], [5.536, 1.537, 19.841], [6.04, 7.402, 17.829], [1.5, 6.848, 21.74], [2.858, 5.431, 19.816], [10.524, 3.345, 23.134], [5.009, 0.259, 15.254], [7.865, 8.596, 22.035], [1.18, 8.594, 23.557], [2.903, 1.374, 19.816], [8.73, 3.521, 15.574], [9.744, 5.507, 15.481], [3.43, 7.073, 17.738], [3.424, 0.115, 15.904], [5.489, 5.069, 19.634], [8.649, 6.977, 17.677], [0.828, 6.852, 17.515], [5.48, 8.628, 19.881], [9.839, 6.949, 16.394], [4.854, 6.908, 16.579], [2.384, 4.691, 16.156], [9.424, 10.264, 12.004], [4.671, 7.69, 15.07], [2.758, 5.192, 13.594], [5.816, 9.202, 14.02], [10.168, 8.541, 15.831], [7.901, 1.35, 16.195], [0.858, 9.373, 12.694], [6.972, 4.327, 14.708], [0.168, 1.657, 19.668], [7.419, 0.814, 11.801], [6.869, 8.827, 18.574]]}, "run_times": ["melt and quench of 2 cells with the learned potential PET-MAD, 64 runs (166 atoms): 2,166 to 7,622 s each on 4 vCPUs (AMD EPYC, Intel Xeon).", "r²SCAN relaxation, 128 runs (166 atoms): 136 to 1,329 s each on 16 vCPUs (AMD EPYC, Intel Xeon).", "HSE06 single point, 4 runs (166 atoms): 404 to 640 s each on 16 vCPUs (AMD EPYC, Intel Xeon)."]}